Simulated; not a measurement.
{"subject": "Diffusion of one Ru adatom on monolayer WSe₂ under 3% of biaxial tension", "series": ["Adatoms on monolayer WSe₂ under 3% of biaxial tension, in which the adatom changes", "Ru adatoms on monolayer WSe₂, under strain, in which the biaxial strain changes"], "substrate": "The cell has W₁₆Se₃₂ and one adatom, in 13.59 × 13.59 Å at 60°, and is 18.8 Å high. The sheet is free-standing, with no atom held, and its unstrained r²SCAN+rVV10 lattice constant is 3.299 Å. The clean slab was relaxed in each semilocal method, also from one random shake, which found nothing lower by over 0.02 eV.", "method": {"r²SCAN+rVV10": "Plane-wave PAW in our DFT code, with a cutoff of 450 eV (the middle of a smooth one), 2 × 2 k-points centred on Γ, Gaussian smearing of 0.01 eV extrapolated to zero, and a dipole correction. Spin is collinear, with a free moment. Each site and saddle is converged to 0.03 eV/Å on DFT's own forces, and each saddle's DFT curvature along its path is negative or nearly zero, unless a doubt says otherwise. Forces had an SCF tolerance of 1e-6 eV an atom, which is looser than the default. Each energy had the default, and the program's search for lower electronic states.", "rev-vdW-DF2": "Converged in the same way at its own lattice constant (+0.2%), with a cutoff of 420 eV. Its points began at r²SCAN+rVV10's, and it had no search of its own for other sites or paths.", "PBEsol": "Converged in the same way at its own lattice constant (-0.9%), with a cutoff of 420 eV. Its points began at r²SCAN+rVV10's, and it had no search of its own for other sites or paths.", "HSE06+D3(BJ)": "Single points on r²SCAN+rVV10's structures, at 420 eV, with the search for lower electronic states. D3 has its published weights, under which its coefficients can jump along a path, so the barriers are HSE06's without it. Only each route's highest saddle was repeated.", "search": "The learned potential PET-MAD-S v1.6.0 and then PET-OMat-S v1.0.0, corrected to this case's 35 r²SCAN+rVV10 points, proposed the structures. From 7 unlike places it found 3 sites and traced 2 paths between sites. Exchange with the surface's atoms isn't covered. Every energy here is DFT's, but which sites a saddle joins, and the stability of each point in other directions, rest on that corrected potential.", "left_out": "The energies have no zero-point or thermal part, and no spin–orbit coupling. The cell is neutral, and the surface has no defects but those named."}, "known_errors": ["Against 87 measured barriers on flat faces, mostly of metals, r²SCAN+rVV10's median error is 26% (0.08 eV), more often too high than too low, which misses our mark of 20%. Between cases that share an adatom or a substrate and differ by over 0.1 eV, it has the right order in 169 of 186 pairs, with a mean error of 47% of the mean difference. The measurements have errors too, and those of different laboratories sometimes differ severalfold. Only 9 of them aren't on metals (Ge(001), Si(001), TiO2(110), graphene), and there the median error is 31% (0.09 eV), or 26% in PBEsol.", "Against 26 measured adsorption energies of metal atoms, nearly all on metals, r²SCAN+rVV10's median error is 26% (0.53 eV; always guessing the measured median gives 15%), and it binds too strongly in 21. That misses our mark of 10%.", "A harder search from other starts, begun on another potential, was made for 10 random cases of this sort. It changed 1 of 8 barriers by over 0.03 eV (+0.03 eV), and 1 more had a value in only one of the searches. Rearranged structures are only met by chance, and it met one over 0.1 eV below the usual search's lowest in none of those cases. In one its lowest site was 0.4 eV (15%) higher.", "In 5 random cases on sheets, a wider cell changed barriers by a mean of 0.01 eV (2% of their mean size) and at most 0.02 eV, and adsorption energies by a mean of 0.03 eV (1% of their mean size) and at most 0.08 eV. In 1 case the larger cell gave no barrier."], "meanings": "An adsorption energy is from the clean slab and the free atom, and is negative where the atom binds. A barrier for hopping is the highest saddle on the lowest route that was found from the adatom's lowest site to a copy of it, less that site's energy. A structure counts as rearranged, and not as a site, if an atom of the slab has left its place, or if the adatom lies over 2 Å below where it would touch the slab from above (by covalent radii).", "energies_eV": {"barrier for hopping, in the easiest direction": {"r²SCAN+rVV10": 1.04, "rev-vdW-DF2": 1.072, "PBEsol": 1.164, "HSE06": 1.04}, "adsorption energy": {"r²SCAN+rVV10": -2.379, "rev-vdW-DF2": -2.691, "PBEsol": -3.232, "HSE06+D3(BJ)": -2.344}}, "agreement_between_methods": ["The barrier for hopping spans 0.124 eV among these 4 methods, or 11% of their mean size.", "The adsorption energy spans 0.888 eV among these 4 methods, or 33% of their mean size.", "They agree on the sign of each energy that more than one of them gives."], "second_code": "r²SCAN+rVV10 single points in VASP, on our DFT code's structures in that functional, at 600 eV and with its own PAW datasets, put the barrier for hopping in the easiest direction at 1.042 eV. That is +0.002 eV (+0%) from our DFT code's, and VASP's largest force on a free atom is 0.03 eV/Å.", "rates_per_second": {"about": "At 25, 100, 250 and 400 °C, for crossing one copy of that saddle from the site that its barrier counts from, by transition-state theory with no tunnelling or recrossing. Every method takes r²SCAN+rVV10's prefactors, which treat the adatom alone, on a held slab, as a quantum harmonic oscillator. The prefactors haven't been checked against measurements, and an error of 0.1 eV in a barrier changes a rate 49-fold at 25 °C and 5.6-fold at 400 °C.", "hopping, in the easiest direction": {"prefactor": "7.8e12, 7.7e12, 7.6e12, 7.6e12 (from vibrations of 4.8, 4.8 and 5.0 THz at the site, and 3.6 and 4.3 THz across the saddle)", "r²SCAN+rVV10": "2.1e-5, 6.9e-2, 7.3e2, 1.2e5", "rev-vdW-DF2": "5.9e-6, 2.6e-2, 3.6e2, 7.1e4", "PBEsol": "1.7e-7, 1.5e-3, 4.7e1, 1.5e4", "HSE06": "2.1e-5, 6.9e-2, 7.3e2, 1.2e5", "fastest_over_slowest": "1.2e2, 47, 16, 8.5"}}, "routes_in_r²SCAN+rVV10": {"barrier for hopping, in the easiest direction": "Routes of this height span the whole plane. On the corrected potential one of them has 2 moves, of 2.0 and 2.0 Å, and advances by (-1.7, -2.9) Å."}, "sites_and_saddles_in_r²SCAN+rVV10": {"lowest site": {"place": "the site above W", "nearest_neighbours_A": "3 Se at 2.39, 1 W at 2.69", "height_over_the_clean_slab's_outermost_atom_A": 1.17, "most_displaced_atom_of_the_slab": "Se, by 0.19 Å", "adatom's_Bader_charge_e": 0.21, "adatom's_Hirshfeld_moment_muB": 1.5, "cell's_moment_muB": 2.0, "highest_filled_and_lowest_empty_level_at_the_sampled_k_points_from_the_vacuum_eV": {"r²SCAN+rVV10": [-4.73, -3.88], "HSE06+D3(BJ)": [-4.87, -3.47]}, "atoms_around_the_adatom_A": "Ru 0.00 0.00 0.00; Se 1.85 1.07 -1.08; Se 0.00 -2.13 -1.08; Se -1.85 1.07 -1.08; W 0.00 0.00 -2.69; Se 0.00 3.94 -1.16; Se -3.41 -1.97 -1.16; Se 3.41 -1.97 -1.16"}, "saddle of the hop": {"energy_over_the_lowest_site_eV": 1.04, "place": "0.3 Å from a hexagon's centre", "nearest_neighbours_A": "2 Se at 2.36, 1 Se at 2.59", "height_over_the_clean_slab's_outermost_atom_A": 1.31, "most_displaced_atom_of_the_slab": "Se, by 0.17 Å", "adatom's_Bader_charge_e": 0.3, "adatom's_Hirshfeld_moment_muB": 1.76, "cell's_moment_muB": 2.0, "highest_filled_and_lowest_empty_level_at_the_sampled_k_points_from_the_vacuum_eV": {"r²SCAN+rVV10": [-4.6, -3.83], "HSE06+D3(BJ)": [-4.78, -3.6]}, "adatom's_rough_share_of_the_motion_along_the_path": 0.7, "atoms_around_the_adatom_A": "Ru 0.00 0.00 0.00; Se 1.86 -0.68 -1.28; Se -1.87 -0.67 -1.28; Se -0.01 2.29 -1.22; W -0.01 -1.62 -2.86; W 1.72 1.29 -2.90; W -1.74 1.29 -2.90; Se -0.01 -3.62 -1.28"}, "other site 1": {"energy_over_the_lowest_site_eV": 0.8, "place": "a hexagon's centre", "nearest_neighbours_A": "3 Se at 2.34, 3 W at 3.13", "height_over_the_clean_slab's_outermost_atom_A": 0.92, "most_displaced_atom_of_the_slab": "Se, by 0.25 Å", "adatom's_Bader_charge_e": 0.26, "adatom's_Hirshfeld_moment_muB": 1.59, "cell's_moment_muB": 2.0, "highest_filled_and_lowest_empty_level_at_the_sampled_k_points_from_the_vacuum_eV": {"r²SCAN+rVV10": [-4.86, -4.04]}, "atoms_around_the_adatom_A": "Ru 0.00 0.00 0.00; Se -1.89 -1.10 -0.82; Se 1.90 -1.10 -0.81; Se 0.00 2.19 -0.81; W -1.69 0.97 -2.45; W 0.00 -1.95 -2.45; W 1.69 0.98 -2.45; Se -3.42 1.98 -0.90; Se 0.00 -3.96 -0.90; Se 3.43 1.98 -0.90"}, "other site 2": {"energy_over_the_lowest_site_eV": 1.074, "place": "a hexagon's centre", "nearest_neighbours_A": "2 Se at 2.53, 1 Se at 2.54", "height_over_the_clean_slab's_outermost_atom_A": 1.69, "most_displaced_atom_of_the_slab": "Se, by 0.09 Å", "adatom's_Bader_charge_e": 0.22, "adatom's_Hirshfeld_moment_muB": 1.7, "cell's_moment_muB": 2.0, "highest_filled_and_lowest_empty_level_at_the_sampled_k_points_from_the_vacuum_eV": {"r²SCAN+rVV10": [-4.28, -3.66]}, "atoms_around_the_adatom_A": "Ru 0.00 0.00 0.00; Se -1.62 -0.94 -1.71; Se 0.00 1.87 -1.71; Se 1.63 -0.94 -1.71; W -1.71 0.99 -3.37; W 0.00 -1.98 -3.37; W 1.72 0.99 -3.37"}}, "clean_surface": {"band_edges_on_a_Γ_centred_3x3_mesh_from_the_vacuum_eV": {"r²SCAN+rVV10": [-5.46, -4.14], "HSE06+D3(BJ)": [-5.61, -3.97]}, "the_same_at_the_k_points_of_the_adatom's_runs,_which_can_miss_the_edges": {"r²SCAN+rVV10": [-5.46, -3.9], "HSE06+D3(BJ)": [-5.64, -3.7]}}, "free_atom": {"moment_muB": {"r²SCAN+rVV10": 4.0, "rev-vdW-DF2": 4.0, "PBEsol": 4.0, "HSE06+D3(BJ)": 4.0}}, "run_times": ["r²SCAN+rVV10 scan of a sheet's lattice constant in our DFT code (3 atoms): 15 s on 8 vCPUs (AMD EPYC).", "r²SCAN+rVV10 relaxation of a clean slab in our DFT code (48 atoms): 186 s on 16 vCPUs (AMD EPYC).", "search for sites and paths on the learned potential PET-MAD-S v1.6.0 (49 atoms): 84 s on 8 vCPUs (Intel Xeon).", "r²SCAN+rVV10 single points that steer the search in our DFT code, 6 runs (49 atoms): 131 to 512 s each on 16 vCPUs (AMD EPYC, AMD EPYC 9755, Intel Xeon).", "search for sites and paths on the learned potential PET-OMat-S v1.0.0, corrected to the DFT points so far, 5 runs (49 atoms): 77 to 469 s each on 8 vCPUs (AMD EPYC, Intel Xeon).", "r²SCAN+rVV10 points that settle a minimum, and its search for lower states, in our DFT code, 3 runs (49 atoms): 425 to 535 s each on 16 vCPUs (AMD EPYC, Intel Xeon).", "r²SCAN+rVV10 points that settle a saddle, and its search for lower states, in our DFT code, 2 runs (49 atoms): 770 to 823 s each on 16 vCPUs (AMD EPYC).", "r²SCAN+rVV10 single point of a clean slab, with the search for lower states, in our DFT code (48 atoms): 352 s on 16 vCPUs (Intel Xeon).", "r²SCAN+rVV10 states of a free atom in our DFT code (1 atoms): 40 s on 8 vCPUs (AMD EPYC).", "r²SCAN+rVV10 single point of a clean slab, for its band edges, in our DFT code (48 atoms): 9 s on one H200.", "r²SCAN+rVV10 single points for the adatom's vibrations in our DFT code, 2 runs (49 atoms): 427 to 579 s each on 16 vCPUs (AMD EPYC 9755).", "rev-vdW-DF2 scan of a sheet's lattice constant in our DFT code (3 atoms): 22 s on 8 vCPUs (AMD EPYC).", "rev-vdW-DF2 relaxation of a clean slab in our DFT code, 2 runs (48 atoms): 13 to 69 s each on 16 vCPUs (AMD EPYC).", "rev-vdW-DF2 single point of a clean slab, with the search for lower states, in our DFT code (48 atoms): 51 s on 16 vCPUs (AMD EPYC).", "rev-vdW-DF2 states of a free atom in our DFT code (1 atoms): 24 s on 8 vCPUs (AMD EPYC).", "rev-vdW-DF2 points that settle a minimum, and its search for lower states, in our DFT code (49 atoms): 419 s on 16 vCPUs (Intel Xeon).", "rev-vdW-DF2 points that settle a saddle, and its search for lower states, in our DFT code (49 atoms): 780 s on 16 vCPUs (Intel Xeon).", "PBEsol scan of a sheet's lattice constant in our DFT code (3 atoms): 18 s on 8 vCPUs (AMD EPYC).", "PBEsol relaxation of a clean slab in our DFT code, 2 runs (48 atoms): 8 to 54 s each on 16 vCPUs (AMD EPYC).", "PBEsol single point of a clean slab, with the search for lower states, in our DFT code (48 atoms): 47 s on 16 vCPUs (AMD EPYC).", "PBEsol states of a free atom in our DFT code (1 atoms): 14 s on 8 vCPUs (AMD EPYC).", "PBEsol points that settle a minimum, and its search for lower states, in our DFT code (49 atoms): 169 s on 16 vCPUs (Intel Xeon).", "PBEsol points that settle a saddle, and its search for lower states, in our DFT code (49 atoms): 272 s on 16 vCPUs (Intel Xeon).", "HSE06+D3(BJ) single point of a clean slab, with the search for lower states, in our DFT code (48 atoms): 40 s on one H200.", "HSE06+D3(BJ) states of a free atom in our DFT code (1 atoms): 29 s on 8 vCPUs (AMD EPYC).", "HSE06+D3(BJ) single point of a clean slab, for its band edges, in our DFT code (48 atoms): 11 s on one H200.", "HSE06+D3(BJ) single points, with the search for lower states, in our DFT code (49 atoms): 109 s on one H100."]}